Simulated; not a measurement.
{"formula": "CrPd3Au12", "space_group": "P4/mmm", "property": "Bader charges", "method": {"name": "r²SCAN, with Bader's analysis of the density", "program": "our DFT code", "known_error": "In our tests on over 100 crystals, our DFT code's and VASP's mean charges of an element differed by 0.01 e in the median, and by about 0.3 e at most, in perchlorates, where our DFT code's match a calculation with all the electrons."}, "notes": ["Sites are numbered by element in the order of the structure's list, and are given only where an element's atoms differ by 0.05 e or more.", "A Bader charge is not an oxidation state: in a salt it's usually smaller, and in an alloy it also counts how the atoms share the space.", "Our own script averages the atoms' charges, and gives any maximum of the density on a bond between two like atoms of a non-metal or metalloid to those atoms.", "Electrons between the atoms, as in an electride, count as an atom's unless the density has a maximum there.", "The values leave out spin–orbit coupling.", "The remaining notes are on the crystal's structure and ground state.", "r²SCAN puts the magnetic metals Cr, Fe and Co too low in energy beside many of their compounds, so one that has been made can seem unstable, most of all where that element is among its competing phases.", "r²SCAN can give a metal moments that are too large, or that the real one lacks, and can choose the wrong order."], "values": {"mean_charges_e": {"Cr": 1.04, "Pd": 0.07, "Au": -0.1}, "charges_of_unlike_sites_e": {"Au1": -0.31, "Au2": -0.03, "Au3": -0.04, "Au4": -0.18, "Au5": -0.03}, "mean_basin_volumes_Å3": {"Cr": 11.3, "Pd": 15.4, "Au": 17.7}}, "structure": {"cell": {"a": 4.073, "c": 16.289}, "sites": [["Cr", "1a", 0, 0, 0], ["Pd", "1b", 0, 0, 0.5], ["Pd", "2g", 0, 0, 0.2511], ["Au", "1c", 0.5, 0.5, 0], ["Au", "1d", 0.5, 0.5, 0.5], ["Au", "2h", 0.5, 0.5, 0.2507], ["Au", "4i", 0, 0.5, 0.1253], ["Au", "4i", 0, 0.5, 0.3755]], "relaxed_in": "r²SCAN", "starting_structure": "a calculated one from the Alexandria database"}, "ground_state": {"method": "r²SCAN", "program": "our DFT code", "energy_above_hull_meV_per_atom": 10, "magnetic_order": "antiferromagnetic"}, "run_times": {"this_property": ["Our DFT code, r²SCAN single point with Bader charges (32 atoms, 294 k-points, spin-polarised): 2.1 min on 16 vCPUs (AMD EPYC)."]}}